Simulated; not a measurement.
{"material": "amorphous Ga₅₀Sn₅₀ oxide", "family": "amorphous oxide semiconductors", "design": {"base": "Sn", "second": "Ga", "second_percent": 50, "third": null, "third_percent": 0, "fourth": null, "fourth_percent": 0}, "nominal_atomic_percent": {"Ga": 18.18, "O": 63.64, "Sn": 18.18}, "method": "One cell of this glass, which learned potentials quenched from the melt and DFT then relaxed. One cell's values scatter about the glass's. Springs kept the hot anions from pairing. So fast a quench leaves more disorder than a real glass has, and the composition may really crystallise or unmix. VASP then calculated the cells in r²SCAN+rVV10 at one k-point, without spin. A cell counts as relaxed if no force is over 0.15 eV/Å. A learned potential proposes how the ions follow a strain or a field, and directions in which it slides are pinned. That can leave one cell's modulus a fifth too high. The moduli are Voigt's averages, an upper bound. Neighbours are counted within 1.32 times the cation's usual distance to its three nearest anions, and their means are over the cations. The mean bond length averages each kind of bond's median. The formation energy is from the elements' crystals and molecules, whose runs had their own cutoff and k-meshes, with no correction. The electrons' responses are plain r²SCAN's. ε∞ is from our DFT code, by perturbation theory on a 3×3×3 mesh, with the cells as VASP had relaxed them. The ions' part of κ is VASP's, with Born charges from a finite field at one k-point. The spectrum is VASP's, of independent electrons on a 3×3×3 mesh, with the empty bands raised by HSE06's shift. Tauc's line is fitted where α is 30,000 to 200,000 per cm, and no gap is given where it ends well below the cells' lowest transitions. The index is at 633 nm, from our DFT code's ε∞, with that spectrum's dispersion.", "check_against_measurements": {"summary": "Against measurements on dense films and bulk glasses of oxides and oxynitrides, this method's mean error, and its root-mean-square error in a change, were: density 1% low and 5% (45 cases); Young's modulus 18% low and 21% (29 cases); index 1% high and 3% (34 cases); dielectric constant κ 3% low and 37% (76 cases); Tauc gap 13% low and 23% (31 cases, and 1 with no value). Over amorphous materials of all sorts, they were 1% high and 2% for 50 bond lengths, and 1% high and 13% for 53 coordination numbers. No formation energy or thermal conductivity was compared. Those cases had ε∞ from VASP's finite field at one k-point, so the index and κ with our DFT code's ε∞ haven't been compared with measurements.", "properties": {"density": {"bar": "met", "least_change_taken_as_resolved": "12%"}, "Young's modulus": {"bar": "missed, with an error in a change of 21% (23% among films), against a bar of 11% and 64% for predicting no change", "least_change_taken_as_resolved": "26%"}, "refractive index": {"bar": "missed, with an error in a change of 4.1% among films, against a bar of 3.5% and 19% for predicting no change", "least_change_taken_as_resolved": "7%"}, "dielectric constant κ": {"bar": "missed, with an error in a change of 37% (45% among films), against a bar of 15% and 90% for predicting no change", "least_change_taken_as_resolved": "57%"}, "mean bond length": {"bar": "missed, with an error in a change of 2.7% among films, against a bar of 2% and 22% for predicting no change", "least_change_taken_as_resolved": "4%"}, "mean coordination number": {"bar": "missed, with an error in a change of 13% (15% among films), against a bar of 10% and 69% for predicting no change", "least_change_taken_as_resolved": "17%"}}}, "atoms_in_the_cell": {"Ga": 18, "O": 63, "Sn": 18}, "density_g_per_cm3": 6.175, "youngs_modulus_gpa": 139.627, "mean_coordination": 5.583, "mean_bond_length_angstrom": 2.01, "formation_energy_ev_per_atom": -1.861, "static_dielectric_constant": 13.969, "refractive_index": 2.065, "bulk_modulus_gpa": 119.779, "shear_modulus_gpa": 53.468, "electronic_dielectric_constant": 4.096, "hse06_gap_between_levels_at_gamma_ev": 2.658, "failures": [], "structure_from_the_learned_potential": {"cubic_cell_side_angstrom": 10.586, "positions_angstrom": {"Ga": [[4.497, 7.171, 0.246], [0.58, 9.671, 8.265], [7.28, 5.572, 1.422], [5.211, 10.018, 5.321], [7.903, 5.226, 4.346], [6.496, 4.075, 7.076], [9.075, 5.816, 9.142], [2.119, 4.703, 10.167], [7.821, 2.883, 9.623], [0.201, 1.629, 3.321], [7.688, 8.287, 0.817], [0.386, 3.897, 5.745], [8.203, 2.199, 1.954], [3.655, 4.638, 3.627], [3.515, 4.238, 6.933], [7.754, 9.731, 8.611], [0.992, 1.947, 8.024], [10.419, 3.092, 0.378]], "O": [[2.743, 7.494, 6.591], [8.106, 6.656, 0.057], [8.703, 5.633, 2.645], [0.531, 6.222, 9.656], [0.946, 4.375, 1.075], [0.723, 0.563, 9.467], [0.268, 8.266, 7.128], [8.032, 9.813, 10.453], [9.143, 4.127, 9.92], [1.756, 8.413, 3.704], [5.885, 8.001, 1.39], [3.427, 0.635, 9.218], [6.409, 5.872, 3.182], [8.897, 1.768, 0.124], [4.002, 6.437, 4.013], [10.566, 6.881, 4.654], [4.028, 3.654, 5.117], [1.898, 5.199, 3.493], [2.157, 8.492, 8.897], [9.357, 9.161, 4.826], [2.872, 6.243, 0.323], [4.983, 2.995, 7.428], [6.609, 9.106, 4.325], [9.295, 1.301, 4.661], [0.289, 6.908, 1.85], [8.5, 8.69, 2.411], [1.162, 0.393, 6.924], [4.997, 7.637, 9.035], [7.606, 6.564, 5.633], [1.688, 5.212, 6.127], [7.016, 3.713, 5.23], [2.73, 5.156, 8.426], [6.806, 0.834, 5.581], [7.938, 8.066, 7.805], [3.945, 10.574, 6.731], [10.413, 8.822, 9.934], [7.521, 2.566, 7.807], [1.2, 2.68, 4.578], [7.303, 5.332, 8.268], [3.504, 0.787, 1.594], [3.172, 8.549, 1.007], [9.269, 0.543, 2.339], [10.183, 2.807, 7.065], [9.773, 3.091, 2.403], [5.287, 8.387, 6.45], [6.869, 1.445, 2.998], [0.747, 9.473, 1.662], [9.101, 0.079, 7.794], [9.679, 4.488, 4.62], [1.585, 0.369, 3.842], [4.763, 3.464, 2.719], [5.542, 5.512, 0.524], [9.89, 5.923, 7.417], [7.214, 3.653, 1.237], [2.423, 2.643, 7.006], [6.039, 2.324, 9.976], [4.28, 1.028, 4.542], [1.194, 2.99, 9.575], [0.75, 1.534, 1.258], [3.408, 3.301, 0.081], [6.033, 10.25, 8.387], [4.225, 9.143, 3.828], [5.134, 5.406, 6.794]], "Sn": [[1.322, 6.549, 7.799], [2.124, 6.824, 4.79], [2.422, 1.484, 0.112], [6.273, 6.919, 7.437], [10.366, 8.339, 3.187], [5.213, 3.56, 0.777], [8.656, 1.539, 6.507], [0.019, 5.04, 2.747], [5.054, 1.326, 8.409], [2.771, 9.819, 2.578], [1.376, 7.734, 0.311], [5.528, 7.655, 3.4], [9.273, 7.541, 6.188], [3.828, 8.835, 7.819], [5.646, 2.448, 4.378], [10.003, 10.528, 0.446], [8.032, 10.416, 3.863], [2.435, 1.235, 5.512]]}}, "structure_relaxed_by_dft": {"cubic_cell_side_angstrom": 10.576, "positions_angstrom": {"Ga": [[4.49, 7.174, 0.253], [0.587, 9.659, 8.254], [7.273, 5.574, 1.409], [5.217, 10.017, 5.326], [7.889, 5.215, 4.333], [6.491, 4.062, 7.062], [9.08, 5.822, 9.13], [2.111, 4.707, 10.162], [7.804, 2.894, 9.616], [0.21, 1.637, 3.298], [7.678, 8.289, 0.825], [0.383, 3.898, 5.748], [8.185, 2.187, 1.947], [3.651, 4.622, 3.614], [3.514, 4.238, 6.922], [7.748, 9.711, 8.607], [0.987, 1.942, 8.025], [10.398, 3.099, 0.381]], "O": [[2.743, 7.502, 6.583], [8.099, 6.662, 0.044], [8.696, 5.649, 2.634], [0.522, 6.222, 9.639], [0.943, 4.381, 1.084], [0.722, 0.566, 9.47], [0.268, 8.245, 7.121], [8.022, 9.819, 10.452], [9.137, 4.132, 9.908], [1.767, 8.407, 3.698], [5.882, 7.988, 1.405], [3.408, 0.665, 9.214], [6.394, 5.855, 3.179], [8.887, 1.763, 0.113], [4.008, 6.423, 4.018], [10.563, 6.871, 4.643], [4.022, 3.635, 5.108], [1.896, 5.198, 3.486], [2.162, 8.5, 8.894], [9.362, 9.159, 4.833], [2.863, 6.245, 0.341], [4.975, 2.978, 7.409], [6.618, 9.096, 4.325], [9.274, 1.301, 4.656], [0.292, 6.912, 1.846], [8.498, 8.678, 2.426], [1.156, 0.383, 6.91], [4.994, 7.618, 9.025], [7.59, 6.559, 5.623], [1.702, 5.209, 6.117], [7.015, 3.694, 5.219], [2.734, 5.159, 8.422], [6.772, 0.831, 5.594], [7.941, 8.041, 7.805], [3.942, 10.566, 6.744], [10.395, 8.813, 9.919], [7.51, 2.547, 7.802], [1.2, 2.683, 4.568], [7.294, 5.313, 8.267], [3.51, 0.802, 1.605], [3.178, 8.562, 0.999], [9.266, 0.541, 2.334], [10.165, 2.797, 7.06], [9.747, 3.1, 2.4], [5.292, 8.369, 6.438], [6.854, 1.425, 3.001], [0.747, 9.478, 1.653], [9.098, 0.066, 7.782], [9.663, 4.489, 4.617], [1.58, 0.361, 3.838], [4.771, 3.447, 2.712], [5.53, 5.507, 0.509], [9.887, 5.893, 7.388], [7.208, 3.648, 1.225], [2.406, 2.648, 6.994], [6.017, 2.318, 9.961], [4.258, 1.017, 4.534], [1.19, 3.001, 9.569], [0.756, 1.548, 1.27], [3.398, 3.311, 0.1], [6.015, 10.218, 8.405], [4.226, 9.127, 3.83], [5.124, 5.4, 6.773]], "Sn": [[1.322, 6.537, 7.783], [2.138, 6.818, 4.781], [2.422, 1.502, 0.125], [6.27, 6.9, 7.43], [10.373, 8.342, 3.184], [5.208, 3.56, 0.772], [8.647, 1.529, 6.503], [0.016, 5.044, 2.748], [5.048, 1.313, 8.396], [2.784, 9.816, 2.579], [1.375, 7.736, 0.307], [5.532, 7.641, 3.419], [9.267, 7.523, 6.174], [3.833, 8.816, 7.809], [5.633, 2.433, 4.377], [9.992, 10.523, 0.439], [8.036, 10.396, 3.852], [2.422, 1.236, 5.504]]}}, "run_times": ["r²SCAN response to a field in our DFT code, 4 runs (99 atoms): 26 to 29 s each on one H100."]}